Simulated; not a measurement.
{"series": "ZrO2 with 1 Sc on cation sites and 1 X on anion sites, in a cell of 32 formula units, stress-free", "what_changes": "the element X", "about": "These values are gathered from the members' own records, and the series may have further members that aren't given here. A pair of members is compared in the methods that have both. The methods disagree on it if two put it in opposite orders, each by more than any stated margin, and it's otherwise too close to tell if one is within that margin. Signs are counted likewise. A percentage is null where the mean size is within the margin. Agreement between methods doesn't show that they're right.", "quantities": [{"quantity": "the monoclinic (P2₁/c) phase's energy over the polar phase's, in meV per formula unit", "methods_and_checks": ["DFT, from structures that the learned potential PET-MAD proposed. Each semilocal functional has its own relaxations, and any other method is a single point on those of r²SCAN+rVV10. The nearest checks against measurements follow, for r²SCAN+rVV10. The tetragonal phase's energy over the monoclinic's at 0 K, against the heats of that change in hot HfO2 and ZrO2: 28% too high on 2 values (mark 30%); the change is 98% off. This missed our marks. Whether the dopants with which one lab found a high remanent polarisation (Y, La, Sr, Ba, Nd, Sm and Er) favour polar over monoclinic HfO2, at 6.25%, more than those with a low one (Al, Ga, In, Mg, Co and Ni): 42 of 42 pairs go the right way. This met our marks. The order within either group wasn't tested. Which way HfO2's phases move with more Y, Sr, Ba, Mg or Ce, against experiment: 5 of 6 go the right way. This met our marks. The wrong one is Mg's."], "members": [{"member": "F", "r²SCAN+rVV10": -32.9, "r²SCAN": -49.1, "PBEsol": -51.4, "LDA": -38.3, "HSE06": -61.9}, {"member": "Cl", "r²SCAN+rVV10": -34.8, "r²SCAN": -48.0, "PBEsol": -50.8, "LDA": -39.6, "HSE06": -57.5}, {"member": "H", "r²SCAN+rVV10": -36.2, "r²SCAN": -52.4, "PBEsol": -54.3, "LDA": -41.3, "HSE06": -65.2}], "agreement": {"margin": 2.0, "all methods": {"on_each_member's_sign": {"agree": 3, "disagree": 0}, "on_each_pair's_order": {"agree": 1, "disagree": 0, "too_close_to_tell": 2}}, "r²SCAN against r²SCAN+rVV10": {"on_each_member's_sign": {"agree": 3, "disagree": 0}, "on_each_pair's_order": {"agree": 1, "disagree": 0, "too_close_to_tell": 2}, "mean_difference": -15.2, "mean_absolute_difference_as_percent_of_the_mean_size": 43.9, "mean_absolute_difference_in_changes_between_members_as_percent_of_their_mean_size": 90.9}, "PBEsol against r²SCAN+rVV10": {"on_each_member's_sign": {"agree": 3, "disagree": 0}, "on_each_pair's_order": {"agree": 1, "disagree": 0, "too_close_to_tell": 2}, "mean_difference": -17.5, "mean_absolute_difference_as_percent_of_the_mean_size": 50.6, "mean_absolute_difference_in_changes_between_members_as_percent_of_their_mean_size": 75.8}, "LDA against r²SCAN+rVV10": {"on_each_member's_sign": {"agree": 3, "disagree": 0}, "on_each_pair's_order": {"agree": 1, "disagree": 0, "too_close_to_tell": 2}, "mean_difference": -5.1, "mean_absolute_difference_as_percent_of_the_mean_size": 14.7, "mean_absolute_difference_in_changes_between_members_as_percent_of_their_mean_size": 18.2}, "HSE06 against r²SCAN+rVV10": {"on_each_member's_sign": {"agree": 3, "disagree": 0}, "on_each_pair's_order": {"agree": 1, "disagree": 0, "too_close_to_tell": 2}, "mean_difference": -26.9, "mean_absolute_difference_as_percent_of_the_mean_size": 77.7, "mean_absolute_difference_in_changes_between_members_as_percent_of_their_mean_size": 190.9}}}, {"quantity": "the tetragonal (P4₂/nmc) phase's energy over the polar phase's, in meV per formula unit", "methods_and_checks": ["DFT, from structures that the learned potential PET-MAD proposed. Each semilocal functional has its own relaxations, and any other method is a single point on those of r²SCAN+rVV10. The nearest checks against measurements follow, for r²SCAN+rVV10. The tetragonal phase's energy over the monoclinic's at 0 K, against the heats of that change in hot HfO2 and ZrO2: 28% too high on 2 values (mark 30%); the change is 98% off. This missed our marks. Whether the dopants with which one lab found a high remanent polarisation (Y, La, Sr, Ba, Nd, Sm and Er) favour polar over monoclinic HfO2, at 6.25%, more than those with a low one (Al, Ga, In, Mg, Co and Ni): 42 of 42 pairs go the right way. This met our marks. The order within either group wasn't tested. Which way HfO2's phases move with more Y, Sr, Ba, Mg or Ce, against experiment: 5 of 6 go the right way. This met our marks. The wrong one is Mg's."], "members": [{"member": "F", "r²SCAN+rVV10": 32.2, "r²SCAN": 35.7, "PBEsol": 31.2, "LDA": 15.5, "HSE06": 37.1}, {"member": "Cl", "note": "Its own record lists a doubt. Of the Hf and Zr that could have eight bonds in the tetragonal cell, fewer keep them in r²SCAN (55%) than in r²SCAN+rVV10 (90%). So that cell has distorted there, and part of the difference between the functionals is one of structure.", "r²SCAN+rVV10": 39.2, "PBEsol": 37.6, "LDA": 29.5, "HSE06": 38.1}, {"member": "H", "r²SCAN+rVV10": 27.0, "r²SCAN": 31.0, "PBEsol": 25.9, "LDA": 9.8, "HSE06": 32.1}]}, {"quantity": "the polar phase's gap, in eV", "methods_and_checks": ["DFT, from structures that the learned potential PET-MAD proposed. Each semilocal functional has its own relaxations, and any other method is a single point on those of r²SCAN+rVV10. The gap counts a defect's level. The nearest checks against measurements follow. The HSE06 gap, against a film of Hf0.5Zr0.5O2: 6% too high on 1 value (mark 10%). This met our marks."], "members": [{"member": "F", "r²SCAN+rVV10": 4.4, "r²SCAN": 4.4, "PBEsol": 3.87, "LDA": 3.9, "HSE06": 5.52}, {"member": "Cl", "r²SCAN+rVV10": 4.34, "r²SCAN": 4.34, "PBEsol": 3.81, "LDA": 3.84, "HSE06": 5.46}, {"member": "H", "r²SCAN+rVV10": 4.36, "r²SCAN": 4.37, "PBEsol": 3.84, "LDA": 3.85, "HSE06": 5.46}], "agreement": {"margin": 0.03, "all methods": {"on_each_member's_sign": {"agree": 3, "disagree": 0}, "on_each_pair's_order": {"agree": 1, "disagree": 0, "too_close_to_tell": 2}}, "r²SCAN against r²SCAN+rVV10": {"on_each_member's_sign": {"agree": 3, "disagree": 0}, "on_each_pair's_order": {"agree": 1, "disagree": 0, "too_close_to_tell": 2}, "mean_difference": 0.00333, "mean_absolute_difference_as_percent_of_the_mean_size": 0.1, "mean_absolute_difference_in_changes_between_members_as_percent_of_their_mean_size": 16.7}, "PBEsol against r²SCAN+rVV10": {"on_each_member's_sign": {"agree": 3, "disagree": 0}, "on_each_pair's_order": {"agree": 1, "disagree": 0, "too_close_to_tell": 2}, "mean_difference": -0.527, "mean_absolute_difference_as_percent_of_the_mean_size": 12.1, "mean_absolute_difference_in_changes_between_members_as_percent_of_their_mean_size": 16.7}, "LDA against r²SCAN+rVV10": {"on_each_member's_sign": {"agree": 3, "disagree": 0}, "on_each_pair's_order": {"agree": 2, "disagree": 0, "too_close_to_tell": 1}, "mean_difference": -0.503, "mean_absolute_difference_as_percent_of_the_mean_size": 11.5, "mean_absolute_difference_in_changes_between_members_as_percent_of_their_mean_size": 16.7}, "HSE06 against r²SCAN+rVV10": {"on_each_member's_sign": {"agree": 3, "disagree": 0}, "on_each_pair's_order": {"agree": 2, "disagree": 0, "too_close_to_tell": 1}, "mean_difference": 1.11, "mean_absolute_difference_as_percent_of_the_mean_size": 25.5, "mean_absolute_difference_in_changes_between_members_as_percent_of_their_mean_size": 33.3}}}, {"quantity": "the barrier to uniform reversal by the tetragonal structure, in meV per formula unit", "methods_and_checks": ["DFT, from structures that the learned potential PET-MAD proposed. Each semilocal functional has its own relaxations, and any other method is a single point on those of r²SCAN+rVV10. A barrier is its top over the starting state, so it leaves out the larger climb from any lower structure on the way. Barriers have no measured values. The nearest checks against measurements follow, for r²SCAN+rVV10. The steepest slope of a uniform reversal's energy against its polarisation, on the route where it's least, against the coercive fields along c of (111) HfO2 films with Ce, Y or Zr: 7.7 times as large on 5 values (mark 50%). This missed our marks. Films switch by nuclei and moving walls."], "members": [{"member": "F", "r²SCAN+rVV10": 44.1, "r²SCAN": 43.3, "PBEsol": 43.2, "LDA": 39.9, "HSE06": 43.4}, {"member": "Cl", "r²SCAN+rVV10": 51.9, "r²SCAN": 49.6, "PBEsol": 49.4, "LDA": 47.3, "HSE06": 49.1}, {"member": "H", "r²SCAN+rVV10": 41.4, "r²SCAN": 40.5, "PBEsol": 40.5, "LDA": 37.4, "HSE06": 40.6}], "agreement": {"margin": 2.0, "all methods": {"on_each_member's_sign": {"agree": 3, "disagree": 0}, "on_each_pair's_order": {"agree": 3, "disagree": 0}}, "r²SCAN against r²SCAN+rVV10": {"on_each_member's_sign": {"agree": 3, "disagree": 0}, "on_each_pair's_order": {"agree": 3, "disagree": 0}, "mean_difference": -1.33, "mean_absolute_difference_as_percent_of_the_mean_size": 2.9, "mean_absolute_difference_in_changes_between_members_as_percent_of_their_mean_size": 14.3}, "PBEsol against r²SCAN+rVV10": {"on_each_member's_sign": {"agree": 3, "disagree": 0}, "on_each_pair's_order": {"agree": 3, "disagree": 0}, "mean_difference": -1.43, "mean_absolute_difference_as_percent_of_the_mean_size": 3.1, "mean_absolute_difference_in_changes_between_members_as_percent_of_their_mean_size": 15.2}, "LDA against r²SCAN+rVV10": {"on_each_member's_sign": {"agree": 3, "disagree": 0}, "on_each_pair's_order": {"agree": 3, "disagree": 0}, "mean_difference": -4.27, "mean_absolute_difference_as_percent_of_the_mean_size": 9.3, "mean_absolute_difference_in_changes_between_members_as_percent_of_their_mean_size": 5.7}, "HSE06 against r²SCAN+rVV10": {"on_each_member's_sign": {"agree": 3, "disagree": 0}, "on_each_pair's_order": {"agree": 3, "disagree": 0}, "mean_difference": -1.43, "mean_absolute_difference_as_percent_of_the_mean_size": 3.1, "mean_absolute_difference_in_changes_between_members_as_percent_of_their_mean_size": 20.0}}}, {"quantity": "the barrier to uniform reversal across the cation planes, in meV per formula unit", "methods_and_checks": ["DFT, from structures that the learned potential PET-MAD proposed. Each semilocal functional has its own relaxations, and any other method is a single point on those of r²SCAN+rVV10. A barrier is its top over the starting state, so it leaves out the larger climb from any lower structure on the way. Barriers have no measured values. The nearest checks against measurements follow, for r²SCAN+rVV10. The steepest slope of a uniform reversal's energy against its polarisation, on the route where it's least, against the coercive fields along c of (111) HfO2 films with Ce, Y or Zr: 7.7 times as large on 5 values (mark 50%). This missed our marks. Films switch by nuclei and moving walls."], "members": [{"member": "F", "r²SCAN+rVV10": 126.3, "r²SCAN": 138.6, "PBEsol": 131.4, "LDA": 128.4, "HSE06": 159.0}, {"member": "Cl", "r²SCAN+rVV10": 114.6, "r²SCAN": 126.4, "PBEsol": 119.8, "LDA": 116.6, "HSE06": 145.7}, {"member": "H", "r²SCAN+rVV10": 126.1, "r²SCAN": 138.5, "PBEsol": 131.1, "LDA": 127.7, "HSE06": 159.1}], "agreement": {"margin": 2.0, "all methods": {"on_each_member's_sign": {"agree": 3, "disagree": 0}, "on_each_pair's_order": {"agree": 2, "disagree": 0, "too_close_to_tell": 1}}, "r²SCAN against r²SCAN+rVV10": {"on_each_member's_sign": {"agree": 3, "disagree": 0}, "on_each_pair's_order": {"agree": 2, "disagree": 0, "too_close_to_tell": 1}, "mean_difference": 12.2, "mean_absolute_difference_as_percent_of_the_mean_size": 9.9, "mean_absolute_difference_in_changes_between_members_as_percent_of_their_mean_size": 5.1}, "PBEsol against r²SCAN+rVV10": {"on_each_member's_sign": {"agree": 3, "disagree": 0}, "on_each_pair's_order": {"agree": 2, "disagree": 0, "too_close_to_tell": 1}, "mean_difference": 5.1, "mean_absolute_difference_as_percent_of_the_mean_size": 4.2, "mean_absolute_difference_in_changes_between_members_as_percent_of_their_mean_size": 1.7}, "LDA against r²SCAN+rVV10": {"on_each_member's_sign": {"agree": 3, "disagree": 0}, "on_each_pair's_order": {"agree": 2, "disagree": 0, "too_close_to_tell": 1}, "mean_difference": 1.9, "mean_absolute_difference_as_percent_of_the_mean_size": 1.6, "mean_absolute_difference_in_changes_between_members_as_percent_of_their_mean_size": 4.3}, "HSE06 against r²SCAN+rVV10": {"on_each_member's_sign": {"agree": 3, "disagree": 0}, "on_each_pair's_order": {"agree": 2, "disagree": 0, "too_close_to_tell": 1}, "mean_difference": 32.3, "mean_absolute_difference_as_percent_of_the_mean_size": 26.4, "mean_absolute_difference_in_changes_between_members_as_percent_of_their_mean_size": 16.2}}}, {"quantity": "the barrier on the lowest free path found, in meV per formula unit", "methods_and_checks": ["DFT, from structures that the learned potential PET-MAD proposed. Each semilocal functional has its own relaxations, and any other method is a single point on those of r²SCAN+rVV10. A barrier is its top over the starting state, so it leaves out the larger climb from any lower structure on the way. On a free path the rows of atoms needn't reverse in step, so its barrier depends on the cell's size. The main method is r²SCAN+rVV10. The other methods have only the saddle that is highest in the main one. Barriers have no measured values. The nearest checks against measurements follow, for r²SCAN+rVV10. The steepest slope of a uniform reversal's energy against its polarisation, on the route where it's least, against the coercive fields along c of (111) HfO2 films with Ce, Y or Zr: 7.7 times as large on 5 values (mark 50%). This missed our marks. Films switch by nuclei and moving walls."], "members": [{"member": "F", "note": "Its rows are in step at its top.", "r²SCAN+rVV10": 43.9, "r²SCAN": 42.9, "PBEsol": 42.7, "LDA": 39.1, "HSE06": 42.9}, {"member": "Cl", "note": "Its own record lists a doubt. The free path's top lies at 2.39 eV a cell in PET-MAD and 1.36 in r²SCAN+rVV10, where an atom has moved 0.46 Å from the path. So the search is a poor guide here, and it wasn't tested that this saddle still joins the two states.", "r²SCAN+rVV10": 42.5, "r²SCAN": 39.4, "PBEsol": 41.2, "LDA": 40.3, "HSE06": 38.5}, {"member": "H", "note": "Its rows are in step at its top.", "r²SCAN+rVV10": 40.8, "r²SCAN": 40.0, "PBEsol": 40.0, "LDA": 36.3, "HSE06": 39.8}], "agreement": {"margin": 2.0, "all methods": {"on_each_member's_sign": {"agree": 3, "disagree": 0}, "on_each_pair's_order": {"agree": 1, "disagree": 0, "too_close_to_tell": 2}}, "r²SCAN against r²SCAN+rVV10": {"on_each_member's_sign": {"agree": 3, "disagree": 0}, "on_each_pair's_order": {"agree": 1, "disagree": 0, "too_close_to_tell": 2}, "mean_difference": -1.63, "mean_absolute_difference_as_percent_of_the_mean_size": 3.9, "mean_absolute_difference_in_changes_between_members_as_percent_of_their_mean_size": 74.2}, "PBEsol against r²SCAN+rVV10": {"on_each_member's_sign": {"agree": 3, "disagree": 0}, "on_each_pair's_order": {"agree": 1, "disagree": 0, "too_close_to_tell": 2}, "mean_difference": -1.1, "mean_absolute_difference_as_percent_of_the_mean_size": 2.6, "mean_absolute_difference_in_changes_between_members_as_percent_of_their_mean_size": 16.1}, "LDA against r²SCAN+rVV10": {"on_each_member's_sign": {"agree": 3, "disagree": 0}, "on_each_pair's_order": {"agree": 1, "disagree": 0, "too_close_to_tell": 2}, "mean_difference": -3.83, "mean_absolute_difference_as_percent_of_the_mean_size": 9.0, "mean_absolute_difference_in_changes_between_members_as_percent_of_their_mean_size": 83.9}, "HSE06 against r²SCAN+rVV10": {"on_each_member's_sign": {"agree": 3, "disagree": 0}, "on_each_pair's_order": {"agree": 1, "disagree": 0, "too_close_to_tell": 2}, "mean_difference": -2.0, "mean_absolute_difference_as_percent_of_the_mean_size": 4.7, "mean_absolute_difference_in_changes_between_members_as_percent_of_their_mean_size": 96.8}}}, {"quantity": "the polarisation that reverses by the tetragonal structure, in μC/cm²", "methods_and_checks": ["DFT, from structures that the learned potential PET-MAD proposed. Each semilocal functional has its own relaxations, and any other method is a single point on those of r²SCAN+rVV10. The nearest checks against measurements follow, for r²SCAN+rVV10. The polarisation by the tetragonal route, against spontaneous ones inferred from Y-doped HfO2 films: 12% off on 3 values (mark 20%). This met our marks. That polarisation, against √3 times the remanent one of (111) HfO2 films with Ce, Y or Zr: 2.1 times as large on 5 values (mark 20%); the changes are 46% off; 2 of 2 go the right way. This missed our marks. A remanent value counts only the part of a film that is polar and switches."], "members": [{"member": "F", "r²SCAN+rVV10": 52.3, "r²SCAN": 50.4, "PBEsol": 53.0, "LDA": 54.9}, {"member": "Cl", "r²SCAN+rVV10": 52.8, "r²SCAN": 50.8, "PBEsol": 53.6, "LDA": 55.7}, {"member": "H", "r²SCAN+rVV10": 52.3, "r²SCAN": 50.5, "PBEsol": 53.1, "LDA": 55.0}], "agreement": {"margin": 0.3, "all methods": {"on_each_member's_sign": {"agree": 3, "disagree": 0}, "on_each_pair's_order": {"agree": 1, "disagree": 0, "too_close_to_tell": 2}}, "r²SCAN against r²SCAN+rVV10": {"on_each_member's_sign": {"agree": 3, "disagree": 0}, "on_each_pair's_order": {"agree": 1, "disagree": 0, "too_close_to_tell": 2}, "mean_difference": -1.9, "mean_absolute_difference_as_percent_of_the_mean_size": 3.6, "mean_absolute_difference_in_changes_between_members_as_percent_of_their_mean_size": 40.0}, "PBEsol against r²SCAN+rVV10": {"on_each_member's_sign": {"agree": 3, "disagree": 0}, "on_each_pair's_order": {"agree": 2, "disagree": 0, "too_close_to_tell": 1}, "mean_difference": 0.767, "mean_absolute_difference_as_percent_of_the_mean_size": 1.5, "mean_absolute_difference_in_changes_between_members_as_percent_of_their_mean_size": 20.0}, "LDA against r²SCAN+rVV10": {"on_each_member's_sign": {"agree": 3, "disagree": 0}, "on_each_pair's_order": {"agree": 2, "disagree": 0, "too_close_to_tell": 1}, "mean_difference": 2.73, "mean_absolute_difference_as_percent_of_the_mean_size": 5.2, "mean_absolute_difference_in_changes_between_members_as_percent_of_their_mean_size": 60.0}}}, {"quantity": "the polarisation that reverses across the cation planes, in μC/cm²", "methods_and_checks": ["DFT, from structures that the learned potential PET-MAD proposed. Each semilocal functional has its own relaxations, and any other method is a single point on those of r²SCAN+rVV10. The nearest checks against measurements follow, for r²SCAN+rVV10. The polarisation by the tetragonal route, against spontaneous ones inferred from Y-doped HfO2 films: 12% off on 3 values (mark 20%). This met our marks. That polarisation, against √3 times the remanent one of (111) HfO2 films with Ce, Y or Zr: 2.1 times as large on 5 values (mark 20%); the changes are 46% off; 2 of 2 go the right way. This missed our marks. A remanent value counts only the part of a film that is polar and switches."], "members": [{"member": "F", "r²SCAN+rVV10": 65.6, "r²SCAN": 66.9, "PBEsol": 65.4, "LDA": 65.3}, {"member": "Cl", "r²SCAN+rVV10": 64.1, "r²SCAN": 65.5, "PBEsol": 63.9, "LDA": 63.6}, {"member": "H", "r²SCAN+rVV10": 65.9, "r²SCAN": 67.2, "PBEsol": 65.7, "LDA": 65.6}], "agreement": {"margin": 0.3, "all methods": {"on_each_member's_sign": {"agree": 3, "disagree": 0}, "on_each_pair's_order": {"agree": 2, "disagree": 0, "too_close_to_tell": 1}}, "r²SCAN against r²SCAN+rVV10": {"on_each_member's_sign": {"agree": 3, "disagree": 0}, "on_each_pair's_order": {"agree": 2, "disagree": 0, "too_close_to_tell": 1}, "mean_difference": 1.33, "mean_absolute_difference_as_percent_of_the_mean_size": 2.0, "mean_absolute_difference_in_changes_between_members_as_percent_of_their_mean_size": 5.6}, "PBEsol against r²SCAN+rVV10": {"on_each_member's_sign": {"agree": 3, "disagree": 0}, "on_each_pair's_order": {"agree": 2, "disagree": 0, "too_close_to_tell": 1}, "mean_difference": -0.2, "mean_absolute_difference_as_percent_of_the_mean_size": 0.3, "mean_absolute_difference_in_changes_between_members_as_percent_of_their_mean_size": 0.0}, "LDA against r²SCAN+rVV10": {"on_each_member's_sign": {"agree": 3, "disagree": 0}, "on_each_pair's_order": {"agree": 2, "disagree": 0, "too_close_to_tell": 1}, "mean_difference": -0.367, "mean_absolute_difference_as_percent_of_the_mean_size": 0.6, "mean_absolute_difference_in_changes_between_members_as_percent_of_their_mean_size": 11.1}}}]}